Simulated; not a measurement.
{"material": "perovskite SrTiO₃ with 1 Zr for Ti in 8 formula units, stress-free", "wanted": "its permittivity, soft modes and gap, as a capacitor's dielectric", "series": ["perovskite SrTiO₃ with n times 1 Zr for Ti, in the lowest arrangement found, stress-free: the share changes", "perovskite SrTiO₃ with n times 1 Zr for Ti, with its cations in a quasi-random order, stress-free: the share changes", "perovskite SrTiO₃ with 1 M for Ti in 8 formula units, stress-free: M changes", "perovskite ATiO₃ with 1 Zr for Ti in 8 formula units, stress-free: A changes"], "method": "Plane-wave PAW DFT in VASP 6.6.1 (a patched build, r10), at 0 K and without spin, in a neutral periodic cell, Sr₈Ti₇ZrO₂₄. It has a cutoff of 600 eV, mostly the GW potentials, a correction for Pulay stress, and 8 k-points, moved a quarter of a step off Γ. The learned potential PET-MAD searched for distortions from 34 shaken starts, and PBEsol relaxed its lowest 2 minima and went on from the lowest. Each functional relaxed the atoms and the lattice itself, and went on downhill wherever a vibration at Γ was unstable, alone or with a strain, whose stiffness was taken from the learned potential. So only distortions with this cell's period were tried. Force constants are by central differences: along all 117 directions in PBEsol, and along the soft and polar ones (17 in r²SCAN+rVV10 and 17 in the LDA) in the others, with PBEsol's between the rest. Optical permittivities and Born charges are by perturbation theory, which VASP doesn't have for meta-GGAs. So each permittivity that is labelled r²SCAN+rVV10 has that functional's structure and forces, but PBEsol's optical part and Born charges on that structure. For fields of 1 MV/cm, the atoms are relaxed at fixed strain under the field's forces on their zero-field Born charges, with the symmetry that the field leaves. Gaps are on a finer mesh through Γ. A hybrid's is for the r²SCAN+rVV10 structure, as PBEsol's gap there plus the hybrid's change from it on a coarse mesh. The dielectric-dependent hybrid is PBE0 with its share of exact exchange set to 1 over PBEsol's mean optical permittivity there.", "definitions": "Permittivities are relative and at fixed strain, for one domain with classical ions at 0 K, and have no part from moving walls, hopping defects or carriers. a, b and c are the conventional axes of the ideal perovskite structure, as this cell deforms them. Where it shears them, values along a, b and c are along the three perpendicular directions that lie nearest to them. A mean is a third of the trace. A numerical range is for every force constant being 0.1 eV/Å² stiffer or softer, and a permittivity is given as over a value where a direction that carries a dipole is too flat to resolve. The permittivity between two fields is the change in electric displacement over the change in field, each applied to the relaxed cell. An axis's soft mode is the lowest transverse vibration that gives at least a tenth of the ions' permittivity along it, or else the one that gives most. Where several give about a tenth, a slight change in the forces can change which that is. A negative frequency is an imaginary one. A polar distortion is one that allows a polarisation which the ions on their ideal sites wouldn't, and may be only a dopant's off-centring. Shifts are from the nearest ideal sites, less the anions' mean shift. Their polarisation has no part from the electrons, and includes that of the atoms that move around a dopant or vacancy, which isn't ferroelectricity. Space groups hold within 0.012 Å, and coordinations are Hoppe's effective ones. A cell's framework is the bonds of the cations on Ti's sites, up to 1.3 times each one's mean length. The cell counts as its phase while it keeps most of the ideal framework's bonds, gains few others, and keeps roughly its shape, so it may be tilted, distorted, or rebuilt around a dopant.", "known_errors": ["Against measurements, where the first method is judged by marks that were set beforehand. In these checks alone, a cell with any polar distortion counts as having a 1/ε of 0, since none of the measured crystals is ferroelectric.", "1/ε of titanates and KTaO₃ at room temperature, in r²SCAN+rVV10, PBEsol and the LDA: 5 values are off by a mean 46%, 61% and 32%, or with signs −43%, −61% and −12% (mark 20%). That misses. Scored again afterwards, with each polar cell's own permittivity: 5 values are off by a mean 36%, 42% and 32%, or with signs −33%, −41% and −12%.", "1/ε of rutile, titanates and BaZrO₃ under 50 K, in r²SCAN+rVV10, PBEsol and the LDA: 6 values are off by a mean 32%, 49% and 31%, or with signs −27%, −49% and −2.7% (mark 20%). That misses.", "1/ε between undoped oxides or their axes, in r²SCAN+rVV10, PBEsol and the LDA: 20 changes are off by 23%, 24% and 26% of their mean size (mark 50%); the sign is right in 20, 20 and 20 of 20 (mark 80%). That passes. Scored again afterwards, with each polar cell's own permittivity: 20 changes are off by 24%, 26% and 26% of their mean size; the sign is right in 20, 19 and 20 of 20.", "1/ε with doping or alloying, in rutile, perovskites and MgO, where Al in rutile has only a sign, in r²SCAN+rVV10, PBEsol and the LDA: 7 changes are off by 132%, 122% and 136% of their mean size (mark 50%); the sign is right in 8, 5 and 7 of 10 (mark 80%). That misses. Scored again afterwards, with each polar cell's own permittivity: 7 changes are off by 62%, 72% and 63% of their mean size; the sign is right in 8, 6 and 7 of 10.", "Whether a crystal, alloy or strained film is ferroelectric when cold, in r²SCAN+rVV10, PBEsol and the LDA: it's right in 17, 15 and 17 of 19 (mark 80%). That passes.", "SrTiO₃'s permittivity between ±1 MV/cm at room temperature, from a fit that is probably extrapolated, and which of two directions in rutile a field lowers more, in r²SCAN+rVV10, PBEsol and the LDA: 1 value is off by 39%, 54% and 17%, or with signs 39%, 54% and 17% (mark 30%); the sign is right in 1, 1 and 1 of 1 (mark 100%). That misses.", "Undoped oxides' soft modes at room temperature, in r²SCAN+rVV10, PBEsol and the LDA: 11 values are off by a mean 17%, 27% and 15%, or with signs −14%, −27% and −9% (mark 15%). That misses.", "Undoped oxides' lattice constants at room temperature, in r²SCAN+rVV10, PBEsol and the LDA: 12 values are off by a mean 0.2%, 0.3% and 1.2%, or with signs −0.2%, −0.3% and −1.2% (mark 0.5%). That passes.", "Undoped oxides' optical permittivity, which for the first method is PBEsol's on its structure, in r²SCAN+rVV10, PBEsol and the LDA: 7 values are off by a mean 15%, 16% and 15%, or with signs 15%, 16% and 15% (mark 10%). That misses.", "Undoped oxides' gaps, mostly optical ones, in HSE06, the dielectric-dependent hybrid, r²SCAN+rVV10, PBEsol and the LDA: 18 values are off by a mean 8%, 6%, 29%, 42% and 40%, or with signs −2.6%, 3.0%, −29%, −42% and −40% (mark 10%); 11 changes are off by 38%, 20%, 38%, 48% and 43% of their mean size (mark 50%); the sign is right in 10, 11, 10, 9 and 10 of 11 (mark 80%). That passes.", "Undoped SrTiO₃ is slightly ferroelectric here in r²SCAN+rVV10 and PBEsol, but not in the LDA, so a change that undoes this can raise its permittivity. The real crystal isn't polar even when cold, because of its ions' quantum motion, which is left out here.", "A ferroelectric cell's permittivity is that of one frozen domain. So a dopant or strain that makes it more polar can lower it here, and yet raise it at room temperature, by bringing the Curie point nearer. No such permittivity has a check against measurements.", "A finer k-mesh moved a soft mode's force constant by up to 0.1 eV/Å² in rutile, anatase and SrTiO₃, which is about 3% of a permittivity of 100, and 30% of one of 1,000. Equivalent axes can differ by as much. Four cases were repeated whole on finer meshes, which moved their gaps by under 1%.", "In the first 63 repeats in Quantum ESPRESSO, with other potentials, PBEsol's 1/ε differed by a median 3%. Soft crystals differed more: KTaO₃'s permittivity was about 330 here and 2,500 there, and BaO's 109 and 75.", "A doped cell is one arrangement, and not an average over them. So the arrangement, and the cell's shape, can decide the sign of a change, and of a trend with the share.", "The learned potential slightly favours polar forms. Of the first 135 cells that were searched again from another seed, two ended lower, by 1 and 4 meV per formula unit. "], "doubts": ["Some of these results are doubtful; see the notes after them."], "static_permittivity_along_a_b_c": {"r²SCAN+rVV10": [98.2, 98.2, 98.2], "PBEsol": [87.6, 87.6, 87.6], "LDA": [110, 110, 110]}, "mean_static_permittivity": {"r²SCAN+rVV10": 98.2, "PBEsol": 87.6, "LDA": 110}, "principal_static_permittivities": {"r²SCAN+rVV10": [75.7, 110, 110], "PBEsol": [69.2, 96.8, 96.8], "LDA": [99.1, 115, 115]}, "optical_permittivity_along_a_b_c": {"PBEsol on the r²SCAN+rVV10 structure": [5.81, 5.81, 5.81], "PBEsol": [5.76, 5.76, 5.76], "LDA": [5.9, 5.9, 5.9]}, "along c (the most polarisable axis in PBEsol)": {"static_permittivity's_numerical_range": {"r²SCAN+rVV10": [92.3, 108], "PBEsol": [82.6, 95.5], "LDA": [103, 120]}, "permittivity_between_fields_of_±1_MV_per_cm": {"r²SCAN+rVV10": 233, "PBEsol": 248, "LDA": 214}, "polarisation_gained_in_each_field_uC_per_cm2": {"r²SCAN+rVV10": [6.37, 34.77], "PBEsol": [5.94, 37.85], "LDA": [6.91, 30.85]}, "energy_stored_in_each_field_J_per_cm3": {"r²SCAN+rVV10": [2.88, 3.77], "PBEsol": [2.74, 3.25], "LDA": [3.12, 3.22]}}, "soft_mode_along_a_b_c_per_cm": {"r²SCAN+rVV10": [61, 61, 61], "PBEsol": [137, 137, 137], "LDA": [137, 137, 137]}, "its_share_of_the_ions'_permittivity": {"r²SCAN+rVV10": [0.1, 0.1, 0.1], "PBEsol": [0.22, 0.22, 0.22], "LDA": [0.23, 0.23, 0.23]}, "the_cell's_lowest_and_highest_optical_vibration_per_cm": {"PBEsol": [61, 825]}, "gap_eV": {"r²SCAN+rVV10": 2.64, "PBEsol": 2.3, "LDA": 2.19, "HSE06": 3.77, "dielectric-dependent hybrid": 3.81}, "dielectric-dependent_hybrid's_share_of_exact_exchange": 0.172, "space_group": {"r²SCAN+rVV10": "R3, with a polar distortion", "PBEsol": "R3, with a polar distortion", "LDA": "R3, with a polar distortion"}, "a_b_c_A": {"r²SCAN+rVV10": [3.929, 3.929, 3.929], "PBEsol": [3.923, 3.923, 3.923], "LDA": [3.884, 3.884, 3.884]}, "angles_deg": {"r²SCAN+rVV10": [90.1, 89.9, 89.9], "PBEsol": [90.1, 89.9, 89.9], "LDA": [90.1, 89.9, 89.9]}, "volume_per_formula_unit_A3": {"r²SCAN+rVV10": 60.64, "PBEsol": 60.37, "LDA": 58.58}, "mean_polar_shift_of_Ti_along_a_b_c_A": {"r²SCAN+rVV10": [-0.066, 0.066, 0.066], "PBEsol": [-0.074, 0.074, 0.074], "LDA": [-0.056, 0.056, 0.056]}, "polarisation_of_the_ions'_shifts_by_formal_charges_uC_per_cm2": {"r²SCAN+rVV10": 15.5, "PBEsol": 18.0, "LDA": 13.9}, "mean_angle_at_the_anions_that_join_octahedra_deg": {"r²SCAN+rVV10": 167.8, "PBEsol": 166.5, "LDA": 166.5}, "what_explains_them_in_r²SCAN+rVV10": {"by_element": {"Sr": {"mean_bond_A": 2.728, "shortest_bond_A": 2.552, "coordination": 10.8, "largest_shift_A": 0.12, "mean_PBEsol_born_charge_along_a_b_c_e": [2.54, 2.54, 2.54]}, "Ti": {"mean_bond_A": 1.948, "shortest_bond_A": 1.878, "coordination": 5.7, "largest_shift_A": 0.13, "mean_PBEsol_born_charge_along_a_b_c_e": [6.64, 6.64, 6.64]}, "Zr": {"mean_bond_A": 2.058, "shortest_bond_A": 2.044, "coordination": 6.0, "largest_shift_A": 0.03, "mean_PBEsol_born_charge_along_a_b_c_e": [6.59, 6.59, 6.59]}, "O": {"largest_shift_A": 0.3, "mean_PBEsol_born_charge_along_a_b_c_e": [-3.06, -3.06, -3.06]}}, "framework's_bonds": {"ideal": 48, "lost": 0, "new": 0}, "valence_edge": {"over_the_mean_potential_at_the_oxygen_cores_eV": 122.05, "elements'_shares": {"O": 0.98}}, "conduction_edge": {"over_the_mean_potential_at_the_oxygen_cores_eV": 124.69, "elements'_shares": {"Ti": 0.91, "O": 0.06}}}, "changes": {"from": "perovskite SrTiO₃, stress-free", "1000 over the mean static permittivity": {"r²SCAN+rVV10": 8.7, "PBEsol": 8.3, "LDA": 7.6, "methods_agree_on_the_sign": "yes"}, "the permittivity between fields of ±1 MV/cm along the most polarisable axis": {"r²SCAN+rVV10": -6.0, "PBEsol": -19.0, "LDA": 19.0, "methods_agree_on_the_sign": "no"}, "the gap, in eV": {"r²SCAN+rVV10": 0.26, "PBEsol": 0.18, "LDA": 0.21, "HSE06": 0.28, "dielectric-dependent hybrid": 0.39, "methods_agree_on_the_sign": "yes"}}, "r²SCAN+rVV10_structure": {"cell_A": [[7.858, 0.004, 0.004], [0.004, 7.858, -0.004], [0.004, -0.004, 7.858]], "fractional_positions": {"Sr": "0.9912 0.9963 0.0070; 0.9895 0.9980 0.5007; 0.9946 0.5054 0.0054; 0.9930 0.5088 0.4963; 0.5020 0.0007 0.0105; 0.4986 0.0014 0.5014; 0.5037 0.5070 0.0088; 0.4993 0.5105 0.4980", "Ti": "0.2417 0.2577 0.2501; 0.2457 0.7586 0.2563; 0.2423 0.7501 0.7583; 0.7437 0.2543 0.2586; 0.7499 0.2583 0.7577; 0.7461 0.7539 0.2539; 0.7414 0.7563 0.7543", "Zr": "0.2503 0.2497 0.7497", "O": "0.2803 0.2715 0.0072; 0.0025 0.2552 0.2231; 0.2458 0.9951 0.2221; 0.2291 0.2179 0.4887; 0.9928 0.2197 0.7715; 0.2821 0.9887 0.7709; 0.2448 0.7231 0.9975; 0.0010 0.7426 0.2537; 0.2564 0.4974 0.2719; 0.2581 0.7720 0.4949; 0.0026 0.7719 0.7436; 0.2285 0.5072 0.7197; 0.7281 0.2436 0.9974; 0.5051 0.2419 0.2720; 0.7581 0.9974 0.2537; 0.7779 0.2542 0.4951; 0.5113 0.2709 0.7179; 0.7280 0.9949 0.7419; 0.7574 0.7537 0.9990; 0.5026 0.7537 0.2419; 0.7463 0.4990 0.2426; 0.7463 0.7419 0.4974; 0.5049 0.7221 0.7542; 0.7769 0.4975 0.7552"}}, "notes_on_the_results": {"doubts": ["In r²SCAN+rVV10, PBEsol and the LDA a field of 1 MV/cm seems to switch the cell to another polarisation or form, which may even lie slightly lower, so the permittivity between the fields includes that jump, and may not be reversible.", "In r²SCAN+rVV10, PBEsol and the LDA the cell is polar, so its permittivity may be a frozen ferroelectric's, and far from that at room temperature."]}, "run_times": ["a search with the learned potential PET-MAD, 3 runs (20 to 40 atoms): 70 to 222 s each on 16 vCPUs (AMD EPYC, Intel Xeon).", "PBEsol relaxation in VASP, 3 runs (40 atoms): 259 to 505 s each on 32 vCPUs (AMD EPYC, Intel Xeon).", "PBEsol forces on displaced atoms in VASP, 5 runs (40 atoms): 1,482 to 2,026 s each on 32 vCPUs (AMD EPYC, Intel Xeon).", "r²SCAN+rVV10 relaxation in VASP (40 atoms): 1,552 s on 32 vCPUs (AMD EPYC).", "PBEsol permittivity and Born charges by perturbation theory in VASP, 2 runs (40 atoms): 1,852 to 2,299 s each on 32 vCPUs (AMD EPYC).", "r²SCAN+rVV10 forces on displaced atoms in VASP, 3 runs (40 atoms): 960 to 1,280 s each on 32 vCPUs (AMD EPYC).", "r²SCAN+rVV10 relaxation under constant forces in VASP, 9 runs (40 atoms): 1,361 to 1,771 s each on 32 vCPUs (AMD EPYC, Intel Xeon).", "r²SCAN+rVV10 levels on a fine mesh in VASP (40 atoms): 818 s on 32 vCPUs (AMD EPYC).", "PBEsol relaxation under constant forces in VASP, 4 runs (40 atoms): 245 to 1,277 s each on 32 vCPUs (AMD EPYC, Intel Xeon).", "PBEsol levels on a fine mesh in VASP, 2 runs (40 atoms): 576 to 650 s each on 32 vCPUs (AMD EPYC, Intel Xeon).", "LDA relaxation in VASP (40 atoms): 542 s on 32 vCPUs (AMD EPYC).", "LDA forces on displaced atoms in VASP (40 atoms): 1,068 s on 32 vCPUs (AMD EPYC).", "LDA permittivity and Born charges by perturbation theory in VASP (40 atoms): 1,207 s on 32 vCPUs (AMD EPYC).", "LDA relaxation under constant forces in VASP, 3 runs (40 atoms): 535 to 1,252 s each on 32 vCPUs (AMD EPYC).", "LDA levels on a fine mesh in VASP (40 atoms): 725 s on 32 vCPUs (AMD EPYC).", "HSE06 single point in VASP, 3 runs (20 to 40 atoms): 371 to 1,324 s each on 32 vCPUs (AMD EPYC).", "dielectric-dependent hybrid single point in VASP (40 atoms): 1,040 s on 32 vCPUs (AMD EPYC).", "PBEsol relaxation in VASP, 4 runs (20 atoms): 110 to 316 s each on 16 vCPUs (AMD EPYC).", "PBEsol forces on displaced atoms in VASP, 4 runs (20 atoms): 511 to 1,289 s each on 16 vCPUs (AMD EPYC, Intel Xeon).", "r²SCAN+rVV10 relaxation in VASP, 3 runs (20 atoms): 293 to 1,237 s each on 16 vCPUs (AMD EPYC).", "PBEsol permittivity and Born charges by perturbation theory in VASP, 2 runs (20 atoms): 721 to 1,308 s each on 16 vCPUs (AMD EPYC).", "r²SCAN+rVV10 forces on displaced atoms in VASP, 5 runs (20 atoms): 593 to 840 s each on 16 vCPUs (AMD EPYC, Intel Xeon).", "LDA relaxation in VASP, 2 runs (20 atoms): 265 to 856 s each on 16 vCPUs (AMD EPYC).", "LDA forces on displaced atoms in VASP, 4 runs (20 atoms): 135 to 689 s each on 16 vCPUs (AMD EPYC).", "PBEsol levels on a fine mesh in VASP, 2 runs (20 atoms): 176 to 223 s each on 16 vCPUs (AMD EPYC)."]}